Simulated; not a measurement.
{"series": "A film of polar (Pca2₁) HfO₂, at the polar bulk's lattice, between Al(111) electrodes", "what_changes": "the film's orientation", "about": "These values are gathered from the members' own records, and the series may have further members that aren't given here. A pair of members is compared in the methods that have both. The methods disagree on it if two put it in opposite orders, each by more than any stated margin, and it's otherwise too close to tell if one is within that margin. Signs are counted likewise. A percentage is null where the mean size is within the margin. Agreement between methods doesn't show that they're right.", "quantities": [{"quantity": "the electron barrier at the top electrode, with the polarisation pointing towards it, with HSE06's band edges, in eV", "methods_and_checks": ["Each is a shorted, periodic stack at 0 K, relaxed in r²SCAN+rVV10 in VASP from one domain, with interfaces that the learned potential PET-MAD proposed. The other methods are single points on that structure. The electrodes are strained onto the film, by amounts and in cells that can differ between members. An alloy is one ordered arrangement. A stack with an electrode of pure Fe, Co or Ni has collinear spin, and any other has no spin, even if it's magnetic. A barrier is the distance from the Fermi level to the film's band edge, extrapolated to its outermost cations along the straight line of the electrostatic potential at its middle's atoms, whose slope is the field. In a polar (001) fluorite that line is fitted with a tail from each face, which falls to 31% a plane, so its field is the one that the middle would have without the faces' distortions. The values with HSE06's edges are r²SCAN+rVV10's, moved by HSE06's shift of the edge in the film's bulk, so for one bulk their changes are r²SCAN+rVV10's own. These ideal interfaces miss our marks against measured ones, which are rough, oxidised and full of defects. Our 52 barriers with HSE06's edges are a mean of 0.6 eV (28%) off, counting three that we couldn't calculate as wholly wrong, and their changes between electrodes 0.47 eV (94%), with 71% of signs right. In GaN the Fermi level always came out too near the valence band, by up to 1.2 eV. In our own tests, HSE06 in the whole stack differed from its edges alone by a mean of 0.15 eV, and by up to 0.7 (25%). An electrode twice as thick moved two stacks' barriers by up to 0.07 eV (3%), and Quantum ESPRESSO matched VASP's PBEsol barriers to a mean of 0.01 eV (under 1%). Faces of nearly the same energy can have very different barriers, and the search can miss a lower one. Between HfO₂, Hf₀.₅Zr₀.₅O₂ and ZrO₂ on one electrode, beyond the usual shift between those films, 30% of the barriers differed by over 0.25 eV (14% of their mean), and the worst by 2.5 eV, which can reverse the change on switching. So such a difference may come from the face that was found, and not from the film or electrode."], "members": [{"member": "(001), 8 cation planes thick", "note": "Its cell has 26 Å², with an electrode strained by up to 7%.", "HSE06's edges on r²SCAN+rVV10's line-up": 2.35}, {"member": "(111), 6 cation planes thick", "note": "Its cell has 45 Å², with an electrode strained by up to 5%.", "HSE06's edges on r²SCAN+rVV10's line-up": 1.88}]}, {"quantity": "the electron barrier at the top electrode, with the polarisation pointing towards it, in eV", "methods_and_checks": ["Each is a shorted, periodic stack at 0 K, relaxed in r²SCAN+rVV10 in VASP from one domain, with interfaces that the learned potential PET-MAD proposed. The other methods are single points on that structure. The electrodes are strained onto the film, by amounts and in cells that can differ between members. An alloy is one ordered arrangement. A stack with an electrode of pure Fe, Co or Ni has collinear spin, and any other has no spin, even if it's magnetic. A barrier is the distance from the Fermi level to the film's band edge, extrapolated to its outermost cations along the straight line of the electrostatic potential at its middle's atoms, whose slope is the field. In a polar (001) fluorite that line is fitted with a tail from each face, which falls to 31% a plane, so its field is the one that the middle would have without the faces' distortions. These ideal interfaces miss our marks against measured ones, which are rough, oxidised and full of defects. Our 52 barriers with HSE06's edges are a mean of 0.6 eV (28%) off, counting three that we couldn't calculate as wholly wrong, and their changes between electrodes 0.47 eV (94%), with 71% of signs right. In GaN the Fermi level always came out too near the valence band, by up to 1.2 eV. In our own tests, HSE06 in the whole stack differed from its edges alone by a mean of 0.15 eV, and by up to 0.7 (25%). An electrode twice as thick moved two stacks' barriers by up to 0.07 eV (3%), and Quantum ESPRESSO matched VASP's PBEsol barriers to a mean of 0.01 eV (under 1%). Faces of nearly the same energy can have very different barriers, and the search can miss a lower one. Between HfO₂, Hf₀.₅Zr₀.₅O₂ and ZrO₂ on one electrode, beyond the usual shift between those films, 30% of the barriers differed by over 0.25 eV (14% of their mean), and the worst by 2.5 eV, which can reverse the change on switching. So such a difference may come from the face that was found, and not from the film or electrode."], "members": [{"member": "(001), 8 cation planes thick", "note": "Its cell has 26 Å², with an electrode strained by up to 7%.", "r²SCAN+rVV10": 1.93, "PBEsol": 1.67, "LDA": 1.58, "RPBE": 1.79, "TASK": 2.41}, {"member": "(111), 6 cation planes thick", "note": "Its cell has 45 Å², with an electrode strained by up to 5%.", "r²SCAN+rVV10": 1.46, "PBEsol": 1.22, "LDA": 1.13, "RPBE": 1.36, "TASK": 1.9}], "agreement": {"margin": 0.05, "all methods": {"on_each_member's_sign": {"agree": 2, "disagree": 0}, "on_each_pair's_order": {"agree": 1, "disagree": 0}}, "PBEsol against r²SCAN+rVV10": {"on_each_member's_sign": {"agree": 2, "disagree": 0}, "on_each_pair's_order": {"agree": 1, "disagree": 0}, "mean_difference": -0.25, "mean_absolute_difference_as_percent_of_the_mean_size": 14.7, "mean_absolute_difference_in_changes_between_members_as_percent_of_their_mean_size": 4.3}, "LDA against r²SCAN+rVV10": {"on_each_member's_sign": {"agree": 2, "disagree": 0}, "on_each_pair's_order": {"agree": 1, "disagree": 0}, "mean_difference": -0.34, "mean_absolute_difference_as_percent_of_the_mean_size": 20.1, "mean_absolute_difference_in_changes_between_members_as_percent_of_their_mean_size": 4.3}, "RPBE against r²SCAN+rVV10": {"on_each_member's_sign": {"agree": 2, "disagree": 0}, "on_each_pair's_order": {"agree": 1, "disagree": 0}, "mean_difference": -0.12, "mean_absolute_difference_as_percent_of_the_mean_size": 7.1, "mean_absolute_difference_in_changes_between_members_as_percent_of_their_mean_size": 8.5}, "TASK against r²SCAN+rVV10": {"on_each_member's_sign": {"agree": 2, "disagree": 0}, "on_each_pair's_order": {"agree": 1, "disagree": 0}, "mean_difference": 0.46, "mean_absolute_difference_as_percent_of_the_mean_size": 27.1, "mean_absolute_difference_in_changes_between_members_as_percent_of_their_mean_size": 8.5}}}, {"quantity": "the electron barrier at the top electrode, with the polarisation pointing away from it, with HSE06's band edges, in eV", "methods_and_checks": ["Each is a shorted, periodic stack at 0 K, relaxed in r²SCAN+rVV10 in VASP from one domain, with interfaces that the learned potential PET-MAD proposed. The other methods are single points on that structure. The electrodes are strained onto the film, by amounts and in cells that can differ between members. An alloy is one ordered arrangement. A stack with an electrode of pure Fe, Co or Ni has collinear spin, and any other has no spin, even if it's magnetic. A barrier is the distance from the Fermi level to the film's band edge, extrapolated to its outermost cations along the straight line of the electrostatic potential at its middle's atoms, whose slope is the field. In a polar (001) fluorite that line is fitted with a tail from each face, which falls to 31% a plane, so its field is the one that the middle would have without the faces' distortions. The values with HSE06's edges are r²SCAN+rVV10's, moved by HSE06's shift of the edge in the film's bulk, so for one bulk their changes are r²SCAN+rVV10's own. These ideal interfaces miss our marks against measured ones, which are rough, oxidised and full of defects. Our 52 barriers with HSE06's edges are a mean of 0.6 eV (28%) off, counting three that we couldn't calculate as wholly wrong, and their changes between electrodes 0.47 eV (94%), with 71% of signs right. In GaN the Fermi level always came out too near the valence band, by up to 1.2 eV. In our own tests, HSE06 in the whole stack differed from its edges alone by a mean of 0.15 eV, and by up to 0.7 (25%). An electrode twice as thick moved two stacks' barriers by up to 0.07 eV (3%), and Quantum ESPRESSO matched VASP's PBEsol barriers to a mean of 0.01 eV (under 1%). Faces of nearly the same energy can have very different barriers, and the search can miss a lower one. Between HfO₂, Hf₀.₅Zr₀.₅O₂ and ZrO₂ on one electrode, beyond the usual shift between those films, 30% of the barriers differed by over 0.25 eV (14% of their mean), and the worst by 2.5 eV, which can reverse the change on switching. So such a difference may come from the face that was found, and not from the film or electrode."], "members": [{"member": "(001), 8 cation planes thick", "note": "Its cell has 26 Å², with an electrode strained by up to 7%.", "HSE06's edges on r²SCAN+rVV10's line-up": 2.15}, {"member": "(111), 6 cation planes thick", "note": "Its cell has 45 Å², with an electrode strained by up to 5%.", "HSE06's edges on r²SCAN+rVV10's line-up": 1.72}]}, {"quantity": "the electron barrier at the top electrode, with the polarisation pointing away from it, in eV", "methods_and_checks": ["Each is a shorted, periodic stack at 0 K, relaxed in r²SCAN+rVV10 in VASP from one domain, with interfaces that the learned potential PET-MAD proposed. The other methods are single points on that structure. The electrodes are strained onto the film, by amounts and in cells that can differ between members. An alloy is one ordered arrangement. A stack with an electrode of pure Fe, Co or Ni has collinear spin, and any other has no spin, even if it's magnetic. A barrier is the distance from the Fermi level to the film's band edge, extrapolated to its outermost cations along the straight line of the electrostatic potential at its middle's atoms, whose slope is the field. In a polar (001) fluorite that line is fitted with a tail from each face, which falls to 31% a plane, so its field is the one that the middle would have without the faces' distortions. These ideal interfaces miss our marks against measured ones, which are rough, oxidised and full of defects. Our 52 barriers with HSE06's edges are a mean of 0.6 eV (28%) off, counting three that we couldn't calculate as wholly wrong, and their changes between electrodes 0.47 eV (94%), with 71% of signs right. In GaN the Fermi level always came out too near the valence band, by up to 1.2 eV. In our own tests, HSE06 in the whole stack differed from its edges alone by a mean of 0.15 eV, and by up to 0.7 (25%). An electrode twice as thick moved two stacks' barriers by up to 0.07 eV (3%), and Quantum ESPRESSO matched VASP's PBEsol barriers to a mean of 0.01 eV (under 1%). Faces of nearly the same energy can have very different barriers, and the search can miss a lower one. Between HfO₂, Hf₀.₅Zr₀.₅O₂ and ZrO₂ on one electrode, beyond the usual shift between those films, 30% of the barriers differed by over 0.25 eV (14% of their mean), and the worst by 2.5 eV, which can reverse the change on switching. So such a difference may come from the face that was found, and not from the film or electrode."], "members": [{"member": "(001), 8 cation planes thick", "note": "Its cell has 26 Å², with an electrode strained by up to 7%.", "r²SCAN+rVV10": 1.73, "PBEsol": 1.47, "LDA": 1.36, "RPBE": 1.61, "TASK": 2.13}, {"member": "(111), 6 cation planes thick", "note": "Its cell has 45 Å², with an electrode strained by up to 5%.", "r²SCAN+rVV10": 1.29, "PBEsol": 1.07, "LDA": 0.96, "RPBE": 1.2, "TASK": 1.68}], "agreement": {"margin": 0.05, "all methods": {"on_each_member's_sign": {"agree": 2, "disagree": 0}, "on_each_pair's_order": {"agree": 1, "disagree": 0}}, "PBEsol against r²SCAN+rVV10": {"on_each_member's_sign": {"agree": 2, "disagree": 0}, "on_each_pair's_order": {"agree": 1, "disagree": 0}, "mean_difference": -0.24, "mean_absolute_difference_as_percent_of_the_mean_size": 15.9, "mean_absolute_difference_in_changes_between_members_as_percent_of_their_mean_size": 9.1}, "LDA against r²SCAN+rVV10": {"on_each_member's_sign": {"agree": 2, "disagree": 0}, "on_each_pair's_order": {"agree": 1, "disagree": 0}, "mean_difference": -0.35, "mean_absolute_difference_as_percent_of_the_mean_size": 23.2, "mean_absolute_difference_in_changes_between_members_as_percent_of_their_mean_size": 9.1}, "RPBE against r²SCAN+rVV10": {"on_each_member's_sign": {"agree": 2, "disagree": 0}, "on_each_pair's_order": {"agree": 1, "disagree": 0}, "mean_difference": -0.105, "mean_absolute_difference_as_percent_of_the_mean_size": 7.0, "mean_absolute_difference_in_changes_between_members_as_percent_of_their_mean_size": 6.8}, "TASK against r²SCAN+rVV10": {"on_each_member's_sign": {"agree": 2, "disagree": 0}, "on_each_pair's_order": {"agree": 1, "disagree": 0}, "mean_difference": 0.395, "mean_absolute_difference_as_percent_of_the_mean_size": 26.2, "mean_absolute_difference_in_changes_between_members_as_percent_of_their_mean_size": 2.3}}}, {"quantity": "the upward polarisation in the film's middle, as a share of the bulk's at the same strain, after relaxing from the upward state", "methods_and_checks": ["Each is a shorted, periodic stack at 0 K, relaxed in r²SCAN+rVV10 in VASP from one domain, with interfaces that the learned potential PET-MAD proposed. The other methods are single points on that structure. The electrodes are strained onto the film, by amounts and in cells that can differ between members. An alloy is one ordered arrangement. A stack with an electrode of pure Fe, Co or Ni has collinear spin, and any other has no spin, even if it's magnetic. The barriers' changes on switching also miss our mark. Eight are a mean of 0.7 eV (130%) from measured ones, which is worse than guessing no change. SrRuO₃'s screening length on BaTiO₃ is 2.1 and 3.4 times two measured ones. An electrode twice as thick moved two stacks' changes by 0.05 eV (14 and 10%). Faces of nearly the same energy can have very different barriers, and the search can miss a lower one. Between HfO₂, Hf₀.₅Zr₀.₅O₂ and ZrO₂ on one electrode, beyond the usual shift between those films, 30% of the barriers differed by over 0.25 eV (14% of their mean), and the worst by 2.5 eV, which can reverse the change on switching. So such a difference may come from the face that was found, and not from the film or electrode."], "members": [{"member": "(001), 8 cation planes thick", "note": "Its cell has 26 Å², with an electrode strained by up to 7%.", "r²SCAN+rVV10": 1.03}, {"member": "(111), 6 cation planes thick", "note": "Its cell has 45 Å², with an electrode strained by up to 5%.", "r²SCAN+rVV10": 1.05}]}, {"quantity": "the top electrode's electron barrier with the polarisation pointing away from it, less that with it pointing towards it, in eV", "methods_and_checks": ["Each is a shorted, periodic stack at 0 K, relaxed in r²SCAN+rVV10 in VASP from one domain, with interfaces that the learned potential PET-MAD proposed. The other methods are single points on that structure. The electrodes are strained onto the film, by amounts and in cells that can differ between members. An alloy is one ordered arrangement. A stack with an electrode of pure Fe, Co or Ni has collinear spin, and any other has no spin, even if it's magnetic. A barrier is the distance from the Fermi level to the film's band edge, extrapolated to its outermost cations along the straight line of the electrostatic potential at its middle's atoms, whose slope is the field. In a polar (001) fluorite that line is fitted with a tail from each face, which falls to 31% a plane, so its field is the one that the middle would have without the faces' distortions. A cubic electrode on a perovskite starts from one registry in both polarities, and otherwise each polarity has its own lowest interfaces. A change in their bonding can outweigh the imperfect screening, and reverse the sign. The barriers' changes on switching also miss our mark. Eight are a mean of 0.7 eV (130%) from measured ones, which is worse than guessing no change. SrRuO₃'s screening length on BaTiO₃ is 2.1 and 3.4 times two measured ones. An electrode twice as thick moved two stacks' changes by 0.05 eV (14 and 10%). Faces of nearly the same energy can have very different barriers, and the search can miss a lower one. Between HfO₂, Hf₀.₅Zr₀.₅O₂ and ZrO₂ on one electrode, beyond the usual shift between those films, 30% of the barriers differed by over 0.25 eV (14% of their mean), and the worst by 2.5 eV, which can reverse the change on switching. So such a difference may come from the face that was found, and not from the film or electrode."], "members": [{"member": "(001), 8 cation planes thick", "note": "Its cell has 26 Å², with an electrode strained by up to 7%.", "r²SCAN+rVV10": -0.2, "PBEsol": -0.19, "LDA": -0.21, "RPBE": -0.19, "TASK": -0.28}, {"member": "(111), 6 cation planes thick", "note": "Its cell has 45 Å², with an electrode strained by up to 5%.", "r²SCAN+rVV10": -0.17, "PBEsol": -0.16, "LDA": -0.17, "RPBE": -0.15, "TASK": -0.22}], "agreement": {"margin": 0.05, "all methods": {"on_each_member's_sign": {"agree": 2, "disagree": 0}, "on_each_pair's_order": {"agree": 0, "disagree": 0, "too_close_to_tell": 1}}, "PBEsol against r²SCAN+rVV10": {"on_each_member's_sign": {"agree": 2, "disagree": 0}, "on_each_pair's_order": {"agree": 0, "disagree": 0, "too_close_to_tell": 1}, "mean_difference": 0.01, "mean_absolute_difference_as_percent_of_the_mean_size": 5.4, "mean_absolute_difference_in_changes_between_members_as_percent_of_their_mean_size": null}, "LDA against r²SCAN+rVV10": {"on_each_member's_sign": {"agree": 2, "disagree": 0}, "on_each_pair's_order": {"agree": 0, "disagree": 0, "too_close_to_tell": 1}, "mean_difference": -0.005, "mean_absolute_difference_as_percent_of_the_mean_size": 2.7, "mean_absolute_difference_in_changes_between_members_as_percent_of_their_mean_size": null}, "RPBE against r²SCAN+rVV10": {"on_each_member's_sign": {"agree": 2, "disagree": 0}, "on_each_pair's_order": {"agree": 0, "disagree": 0, "too_close_to_tell": 1}, "mean_difference": 0.015, "mean_absolute_difference_as_percent_of_the_mean_size": 8.1, "mean_absolute_difference_in_changes_between_members_as_percent_of_their_mean_size": null}, "TASK against r²SCAN+rVV10": {"on_each_member's_sign": {"agree": 2, "disagree": 0}, "on_each_pair's_order": {"agree": 0, "disagree": 0, "too_close_to_tell": 1}, "mean_difference": -0.065, "mean_absolute_difference_as_percent_of_the_mean_size": 35.1, "mean_absolute_difference_in_changes_between_members_as_percent_of_their_mean_size": null}}}, {"quantity": "the top electrode's effective screening length, in Å", "methods_and_checks": ["Each is a shorted, periodic stack at 0 K, relaxed in r²SCAN+rVV10 in VASP from one domain, with interfaces that the learned potential PET-MAD proposed. The other methods are single points on that structure. The electrodes are strained onto the film, by amounts and in cells that can differ between members. An alloy is one ordered arrangement. A stack with an electrode of pure Fe, Co or Ni has collinear spin, and any other has no spin, even if it's magnetic. A barrier is the distance from the Fermi level to the film's band edge, extrapolated to its outermost cations along the straight line of the electrostatic potential at its middle's atoms, whose slope is the field. In a polar (001) fluorite that line is fitted with a tail from each face, which falls to 31% a plane, so its field is the one that the middle would have without the faces' distortions. The effective screening length is ε₀ times the barrier's change on switching, over the displacement field's. A cubic electrode on a perovskite starts from one registry in both polarities, and otherwise each polarity has its own lowest interfaces. A change in their bonding can outweigh the imperfect screening, and reverse the sign. The barriers' changes on switching also miss our mark. Eight are a mean of 0.7 eV (130%) from measured ones, which is worse than guessing no change. SrRuO₃'s screening length on BaTiO₃ is 2.1 and 3.4 times two measured ones. An electrode twice as thick moved two stacks' changes by 0.05 eV (14 and 10%). Faces of nearly the same energy can have very different barriers, and the search can miss a lower one. Between HfO₂, Hf₀.₅Zr₀.₅O₂ and ZrO₂ on one electrode, beyond the usual shift between those films, 30% of the barriers differed by over 0.25 eV (14% of their mean), and the worst by 2.5 eV, which can reverse the change on switching. So such a difference may come from the face that was found, and not from the film or electrode."], "members": [{"member": "(001), 8 cation planes thick", "note": "Its cell has 26 Å², with an electrode strained by up to 7%.", "r²SCAN+rVV10": -0.016}, {"member": "(111), 6 cation planes thick", "note": "Its cell has 45 Å², with an electrode strained by up to 5%.", "r²SCAN+rVV10": -0.021}]}, {"quantity": "the field along the polarisation, in MV/cm", "methods_and_checks": ["Each is a shorted, periodic stack at 0 K, relaxed in r²SCAN+rVV10 in VASP from one domain, with interfaces that the learned potential PET-MAD proposed. The other methods are single points on that structure. The electrodes are strained onto the film, by amounts and in cells that can differ between members. An alloy is one ordered arrangement. A stack with an electrode of pure Fe, Co or Ni has collinear spin, and any other has no spin, even if it's magnetic. A barrier is the distance from the Fermi level to the film's band edge, extrapolated to its outermost cations along the straight line of the electrostatic potential at its middle's atoms, whose slope is the field. In a polar (001) fluorite that line is fitted with a tail from each face, which falls to 31% a plane, so its field is the one that the middle would have without the faces' distortions. A cubic electrode on a perovskite starts from one registry in both polarities, and otherwise each polarity has its own lowest interfaces. A change in their bonding can outweigh the imperfect screening, and reverse the sign. The barriers' changes on switching also miss our mark. Eight are a mean of 0.7 eV (130%) from measured ones, which is worse than guessing no change. SrRuO₃'s screening length on BaTiO₃ is 2.1 and 3.4 times two measured ones. An electrode twice as thick moved two stacks' changes by 0.05 eV (14 and 10%). Faces of nearly the same energy can have very different barriers, and the search can miss a lower one. Between HfO₂, Hf₀.₅Zr₀.₅O₂ and ZrO₂ on one electrode, beyond the usual shift between those films, 30% of the barriers differed by over 0.25 eV (14% of their mean), and the worst by 2.5 eV, which can reverse the change on switching. So such a difference may come from the face that was found, and not from the film or electrode."], "members": [{"member": "(001), 8 cation planes thick", "note": "Its cell has 26 Å², with an electrode strained by up to 7%.", "r²SCAN+rVV10": 1.14, "PBEsol": 1.1, "LDA": 1.23, "RPBE": 1.07, "TASK": 1.62}, {"member": "(111), 6 cation planes thick", "note": "Its cell has 45 Å², with an electrode strained by up to 5%.", "r²SCAN+rVV10": 1.13, "PBEsol": 1.06, "LDA": 1.19, "RPBE": 1.04, "TASK": 1.48}], "agreement": {"margin": 0.3, "all methods": {"on_each_member's_sign": {"agree": 2, "disagree": 0}, "on_each_pair's_order": {"agree": 0, "disagree": 0, "too_close_to_tell": 1}}, "PBEsol against r²SCAN+rVV10": {"on_each_member's_sign": {"agree": 2, "disagree": 0}, "on_each_pair's_order": {"agree": 0, "disagree": 0, "too_close_to_tell": 1}, "mean_difference": -0.055, "mean_absolute_difference_as_percent_of_the_mean_size": 4.8, "mean_absolute_difference_in_changes_between_members_as_percent_of_their_mean_size": null}, "LDA against r²SCAN+rVV10": {"on_each_member's_sign": {"agree": 2, "disagree": 0}, "on_each_pair's_order": {"agree": 0, "disagree": 0, "too_close_to_tell": 1}, "mean_difference": 0.075, "mean_absolute_difference_as_percent_of_the_mean_size": 6.6, "mean_absolute_difference_in_changes_between_members_as_percent_of_their_mean_size": null}, "RPBE against r²SCAN+rVV10": {"on_each_member's_sign": {"agree": 2, "disagree": 0}, "on_each_pair's_order": {"agree": 0, "disagree": 0, "too_close_to_tell": 1}, "mean_difference": -0.08, "mean_absolute_difference_as_percent_of_the_mean_size": 7.0, "mean_absolute_difference_in_changes_between_members_as_percent_of_their_mean_size": null}, "TASK against r²SCAN+rVV10": {"on_each_member's_sign": {"agree": 2, "disagree": 0}, "on_each_pair's_order": {"agree": 0, "disagree": 0, "too_close_to_tell": 1}, "mean_difference": 0.415, "mean_absolute_difference_as_percent_of_the_mean_size": 36.6, "mean_absolute_difference_in_changes_between_members_as_percent_of_their_mean_size": null}}}]}